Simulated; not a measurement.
{"formula": "Ti4NbBi4", "space_group": "I4/m", "property": "electric field gradients and quadrupole couplings", "method": {"name": "r²SCAN", "program": "dft", "known_error": "In our tests on 74 crystals, none a known magnet or with a U, 83 quadrupole couplings lay typically 10% from the measured ones, but small ones can be far off, and in four salts with nearly degenerate d orbitals Fe's Mössbauer splittings were mostly 1.6 to 3 times too large."}, "notes": ["The gradients are for atoms at rest. Vzz is the tensor's principal value of largest size. A coupling is the size of eQVzz/h, for the isotope's tabulated quadrupole moment Q (Stone, IAEA, INDC(NDS)-0833, 2021, and for Bi arXiv:2503.19488). The gradients are calculated with harder PAW data than usual, which can change the gradients at elements other than Bi by about a tenth.", "Spin–orbit coupling is left out, which can move the gradients at and beside Bi. In our tests it moved some heavy elements' by next to nothing, and Bi's in Bi₂Se₃ by over half.", "The gradients are those of the magnetic state, whose order, uneven filling of the orbitals or slight distortion can give a site a gradient or an asymmetry that the structure's symmetry forbids. Where it makes a site's atoms differ, the largest is given. An NQR line leaves out the hyperfine field of that order, which would split it."], "caution": "Some of these results are doubtful; see the notes after them.", "structure": {"cell": {"a": 10.678, "c": 3.69}, "sites": [["Ti", "8h", 0.3189, 0.3899, 0], ["Nb", "2a", 0, 0, 0], ["Bi", "8h", 0.0668, 0.2856, 0]], "relaxed_in": "r²SCAN", "starting_structure": "a calculated one, made by putting other elements into a structure from the Materials Project or the Crystallography Open Database and relaxing it with the learned potential PET-OMat"}, "values": {"sites": {"Ti": {"Vzz_1e21_V_per_m2": -1.24, "asymmetry": 0.8, "isotope": "49Ti", "quadrupole_coupling_size_MHz": 7.42, "highest_NQR_line_MHz": 1.48}, "Nb": {"Vzz_1e21_V_per_m2": -4.77, "asymmetry": 0.0, "isotope": "93Nb", "quadrupole_coupling_size_MHz": 36.9, "highest_NQR_line_MHz": 6.15}, "Bi": {"Vzz_1e21_V_per_m2": -32.7, "asymmetry": 0.15, "Vzz_axis": "at right angles to c", "isotope": "209Bi", "quadrupole_coupling_size_MHz": 333, "highest_NQR_line_MHz": 55.4}}}, "ground_state": {"method": "r²SCAN", "program": "dft", "energy_above_hull_meV_per_atom": 0, "magnetic_order": "ferromagnetic", "kind_of_order_is_decided_in_this_method": false}, "notes_on_the_results": {"notes": ["Among the atoms of Bi, Vzz lies along 2 different directions.", "By Löwdin's projections, Bi's p orbital along the axis of Vzz holds 1.33 electrons, and the two across it 1.16 each on average. These counts move charge from anions to cations, so they compare only between sites with like neighbours, and to about 0.03 electron. In our tests an imbalance of under 0.2 electron followed the gradient poorly.", "At Ti and Nb, a coarser mesh of k-points may change the gradient by up to a quarter, or by 0.04 × 10²¹ V/m² where it is small.", "The remaining notes are on the crystal's structure and ground state.", "The magnetic order is undecided, since the lowest states are too close to rank with confidence. DFT often gives a metal weak moments that the real one lacks, so this one's may not be real."]}, "run_times": {"this_property": ["r²SCAN single point with electric field gradients, 2 runs (9 atoms, spin-polarised, 800 eV cutoff): 1.8 min (1,029 k-points) and 3.3 min (2,187 k-points) on 16 vCPUs (AMD EPYC).", "r²SCAN single point (9 atoms, 648 k-points, spin-polarised): 38 s on 16 vCPUs (AMD EPYC).", "Together these used 91 vCPU-minutes."]}}